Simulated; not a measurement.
{"formula": "LiPa3U3S8", "space_group": "R-3m", "property": "band gap", "method": {"name": "HSE06, without phonons or spin–orbit coupling", "program": "dft", "known_error": "In our tests HSE06 left no gap in two magnets that are measured to have one of about 1 eV or more."}, "notes": ["The calculation keeps the crystal's symmetry, so it could miss a gap that needs orbitals or charges to order, or atoms to pair.", "The remaining notes are on the crystal's structure and ground state.", "Few compounds of Pa have been made, so a missing competing phase is likelier than usual.", "A partly filled 5f shell has several states in r²SCAN, and a calculation can end in one that is up to 0.1 eV per atom above the lowest, with another gap and another ranking of the magnetic orders. In our tests, r²SCAN's volumes for metals with moments on uranium, plutonium or americium ran from 6% too small to 15% too large.", "The ground state's moments on protactinium and uranium are the spins alone, without the orbital moments that spin–orbit coupling brings. The real moments on protactinium and uranium, and their order, may be quite different, and in many such metals they vanish.", "r²SCAN can give a metal moments that are too large, or that the real one lacks, and can choose the wrong order."], "caution": "The crystal's structure or ground state is in some doubt; see the notes after the results.", "structure": {"cell": {"a": 7.904, "c": 18.853}, "sites": [["Li", "3a", 0, 0, 0], ["Pa", "9d", 0.5, 0, 0.5], ["U", "9e", 0.5, 0, 0], ["S", "6c", 0, 0, 0.2496], ["S", "18h", 0.1611, 0.8389, 0.0826]], "relaxed_in": "r²SCAN", "starting_structure": "a calculated one from the Alexandria database"}, "values": {"band_gap_eV": 0.0}, "ground_state": {"method": "r²SCAN", "program": "dft", "energy_above_hull_meV_per_atom": 37, "band_gap_eV": 0.0, "magnetic_order": "ferrimagnetic"}, "notes_on_the_results": {"notes": ["Neither spin has a gap at the Fermi level in HSE06.", "The remaining notes are on the crystal's structure and ground state.", "In its magnetic order, a distortion strains the crystal by up to 0.8%, which is averaged out in the structure that is given.", "Spin–orbit coupling, which is left out, splits the 5f bands of protactinium and uranium, and DFT can miss strong correlation in them, so the real states at the Fermi level may be quite different."]}, "run_times": {"this_property": ["HSE06 single point with band energies (15 atoms, 48 k-points, bands at 11 k-points, spin-polarised): 43 min on 16 vCPUs (AMD EPYC).", "PBEsol+U single point, with its SCF unconverged (15 atoms, 2×2×2 k-mesh, spin-polarised): 7.2 min on 4 vCPUs (Intel Xeon).", "PBEsol+U single point, 3 runs (15 atoms, 2×2×2 k-mesh, spin-polarised): 80 s to 8.0 min each on 4 vCPUs (Intel Xeon), summing to 17 min.", "PBEsol+U search for the lowest filling of the orbitals (15 atoms, 2×2×2 k-mesh, spin-polarised, light settings): 16 min on 4 vCPUs (Intel Xeon).", "HSE06 single point with band energies, with its SCF unconverged, 6 runs (15 atoms, 48 k-points, bands at 11 k-points, spin-polarised): 3.2 to 7.5 min each on 32 vCPUs (Intel Xeon), summing to 29 min.", "Together these used 30 vCPU-hours."]}}